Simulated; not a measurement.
{"formula": "Y2PdSi3", "space_group": "P6/mmm", "property": "orbital make-up of the electronic states", "method": {"name": "r²SCAN, with Löwdin's projections of the states", "program": "our DFT code", "known_error": "In our tests on 61 crystals, our DFT code and VASP agreed within 0.05 eV on a centre and 1 point on a share nine times in ten, but another choice of orbitals often changes a share by 10 to 60% of itself, and typically moves a centre by 0.1 eV, or by 0.3 for an early metal's d and 0.7 for a metal's p."}, "notes": ["Our DFT code projects the states on free atoms' orbitals, made orthogonal by Löwdin's method, and our own script averages over energy, so counts and shares are approximate.", "A shell's centre is the mean energy of the middle 80% of its filled states, over all its element's atoms, and its marks are the means around their 10% and 90% points. Its count includes its share of the bonds, so a formally empty shell has one too.", "Energies are from the Fermi level, and states are counted down to −12 eV, or −17 for Y 4d and Si 3p. A shell may have gaps between its marks, so its centre is a mean and needn't be a level. Weight in a distant band can pull a mark far out, and the centre too.", "Densities of states are of both spins, and are converged to about 5%, except beside narrow peaks and in dips. Those at the Fermi level are averaged over about 0.1 eV, so beside a steep edge they take in its tail.", "The rest of the states lies in shells that aren't named, such as most elements' outer s, or in no orbital, as between the atoms. Most metals' empty p shells aren't projected on, so their neighbours' counts and shares take in part of that weight.", "The d shell of Y is wide enough to take in part of the neighbours' states, so its weight in the filled states and at the Fermi level can be too high."], "structure": {"cell": {"a": 8.121, "c": 4.088}, "sites": [["Y", "1a", 0, 0, 0], ["Y", "3f", 0.5, 0, 0], ["Pd", "2d", "1/3", "2/3", 0.5], ["Si", "6m", 0.1661, 0.3322, 0.5]], "relaxed_in": "r²SCAN", "starting_structure": "a calculated one from the Alexandria database"}, "values": {"filled_shells": {"Y 4d": {"electrons_per_atom": 2.1, "centre_eV": -2.67, "lower_mark_eV": -7.7, "upper_mark_eV": -0.4}, "Pd 4d": {"electrons_per_atom": 9.3, "centre_eV": -4.14, "lower_mark_eV": -5.6, "upper_mark_eV": -2.4}, "Si 3p": {"electrons_per_atom": 3.0, "centre_eV": -3.66, "lower_mark_eV": -7.5, "upper_mark_eV": -1.2}}, "states_at_the_fermi_level_per_eV_per_atom": 0.35, "mean_states_per_eV_per_atom_in_ranges_from_the_fermi_level": {"−1.5 to 0 eV": 0.34, "−0.3 to 0 eV": 0.33, "0 to 0.3 eV": 0.35, "0 to 1.5 eV": 0.33}, "shares_at_the_fermi_level_percent": {"Y 4d": 59, "Si 3p": 21, "Pd 4d": 8, "the rest": 12}, "states_at_the_fermi_level_per_eV_per_atom_of_its_element": {"Y 4d": 0.62, "Pd 4d": 0.16, "Si 3p": 0.14}}, "ground_state": {"method": "r²SCAN", "program": "our DFT code", "energy_above_hull_meV_per_atom": 0, "magnetic_order": "none"}, "notes_on_the_results": {"notes": ["Within 1.5 eV of the Fermi level the density of states, per eV and atom and averaged over about 0.1 eV, is highest (0.64) at the upper end of that range. Within 1.5 eV of the Fermi level it is lowest (0.23) at +1.00 eV.", "The remaining notes are on the crystal's structure and ground state.", "An estimate puts this formula's other structure higher. It rests on a stored DFT result in ABINIT's r²SCAN, shifted by a fit to the scale of our DFT code's r²SCAN. Only the shift depends on a structure that a learned potential relaxed."]}, "run_times": {"this_property": ["Our DFT code, r²SCAN single point with density of states (12 atoms, 225 k-points, 1,600-point k-mesh for the density of states): 14 s on 16 vCPUs (AMD EPYC)."]}}